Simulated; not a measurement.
{"formula": "BaTe", "space_group": "Fm-3m", "property": "an insulator's quasiparticle gap, as photoemission measures it", "method": {"name": "a repeat of G₀W₀, starting from the crystal as relaxed in r²SCAN+rVV10", "program": "VASP 6.6.1", "settings": {"start": "r²SCAN"}, "as_run": ["G₀W₀ was repeated only on a coarser k-mesh and with the smaller bases, with no estimate of the repeat's own error. The corrections for finer meshes and for the largest basis are our DFT code's in both results, and are unchecked."], "by_quantity": ["band gap, least direct gap: G₀W₀ from r²SCAN"], "the_first_calculation_in_general": "One step of many-body perturbation theory corrects a starting functional's band edges for screened exchange and correlation. Excitons, phonons and spin–orbit coupling, which usually lower absorption edges, are left out. Started from r²SCAN it averaged 0.1 eV above 24 simple solids' measured gaps, and started from HSE06 0.3, scattering by 0.2. From r²SCAN, shallow filled d levels left gaps too narrow, by 1.4 eV in CuCl and 0.5 in ZnO, probably partly because our basis is incomplete. Our DFT code calculates the quasiparticle levels. Our own scripts extrapolate them in plane waves and k-points, interpolate the corrections onto the crystal's denser bands, and for heavy atoms may estimate spin–orbit coupling from its effect in r²SCAN."}, "notes": ["VASP repeated G₀W₀ from r²SCAN on the ground state's structure, with its own PAW files, on 64 k-points. VASP also repeated the runs that extrapolate the basis, up to a cutoff of 260 eV in the screening, on a coarse mesh. The corrections for finer meshes and higher cutoffs are our DFT code's."], "caution": "Some of these results are doubtful; see the notes after them.", "structure": {"cell": {"a": 7.016}, "sites": [["Ba", "4a", 0, 0, 0], ["Te", "4b", 0.5, 0.5, 0.5]], "relaxed_in": "r²SCAN+rVV10", "starting_structure": "a measured one from the Crystallography Open Database"}, "values": {"band_gap_by_G₀W₀_from_r²SCAN_in_eV": 2.98, "least_direct_gap_by_G₀W₀_from_r²SCAN_in_eV": 3.39, "excess_of_the_least_direct_gap_over_the_band_gap_by_G₀W₀_from_r²SCAN_in_eV": 0.41}, "notes_on_the_results": {"notes": ["Band gap by G₀W₀: 2.98 eV with VASP's runs in place of those of our DFT code, against 3.03 from our DFT code alone. The least direct gap is 3.39 eV, against 3.43.", "G₀W₀ was repeated only on a coarser k-mesh and with the smaller bases, with no estimate of the repeat's own error. The corrections for finer meshes and for the largest basis are our DFT code's in both results, and are unchecked."]}, "run_times": {"this_calculation": ["VASP, G₀W₀@r²SCAN quasiparticle energies with their ground state, 4 runs (2 atoms): from 47 s (2×2×2 k-mesh, 208 bands, 100 eV screening cutoff) to 3.2 min (2×2×2 k-mesh, 832 bands, 260 eV screening cutoff) on 16 vCPUs (AMD EPYC), summing to 7.0 min."]}}